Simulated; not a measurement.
{"series": "Monolayers with Si on the site of an anion beside a vacancy on the site of an anion across the layer", "what_changes": "the host", "about": "These values are gathered from the members' own records, and the series may have further members that aren't given here. A pair of members is compared in the methods that have both. The methods disagree on it if two put it in opposite orders, each by more than any stated margin, and it's otherwise too close to tell if one is within that margin. Signs are counted likewise. A percentage is null where the mean size is within the margin. Agreement between methods doesn't show that they're right.", "quantities": [{"quantity": "the neutral defect's formation energy, with every element from its own phase, in eV", "methods_and_checks": ["Plane-wave DFT, of single defects or pairs in free-standing monolayers, in cells of 72 to 252 sites at Γ, with no spin–orbit coupling. Each charge's lowest shape and spin was searched for, and charged cells are corrected to a lone defect. HSE06, r²SCAN+rVV10 and rev-vdW-DF2 are relaxed on their own lattices. The screened hybrid, whose exact exchange follows the sheet's screening, is a single point on HSE06's structure. X_Y is X on a site of Y, v a vacancy, ad an adatom and i an interstitial. The levels missed their lab check, by about 15% of the gap against 12 that were measured on substrates, and ordered those no better than chance. HSE06's type of doping was right in 24 of 26 cases. No formation energy was checked against a measurement."], "members": [{"member": "Si_S–v_S(across) in MoS₂", "HSE06": 6.37, "r²SCAN+rVV10": 6.46, "rev-vdW-DF2": 6.19}, {"member": "Si_S–v_S(across) in WS₂", "HSE06": 6.93, "r²SCAN+rVV10": 6.98, "rev-vdW-DF2": 6.65}, {"member": "Si_Se–v_Se(across) in WSe₂", "HSE06": 5.97, "r²SCAN+rVV10": 5.9, "rev-vdW-DF2": 5.5}, {"member": "Si_Se–v_Se(across) in MoSe₂", "HSE06": 5.59, "r²SCAN+rVV10": 5.58, "rev-vdW-DF2": 5.22}, {"member": "Si_Te–v_Te(across) in MoTe₂", "HSE06": 4.11, "r²SCAN+rVV10": 4.03, "rev-vdW-DF2": 3.74}], "agreement": {"margin": 0.1, "all methods": {"on_each_member's_sign": {"agree": 5, "disagree": 0}, "on_each_pair's_order": {"agree": 10, "disagree": 0}}, "r²SCAN+rVV10 against HSE06": {"on_each_member's_sign": {"agree": 5, "disagree": 0}, "on_each_pair's_order": {"agree": 10, "disagree": 0}, "mean_difference": -0.004, "mean_absolute_difference_as_percent_of_the_mean_size": 1.0, "mean_absolute_difference_in_changes_between_members_as_percent_of_their_mean_size": 7.2}, "rev-vdW-DF2 against HSE06": {"on_each_member's_sign": {"agree": 5, "disagree": 0}, "on_each_pair's_order": {"agree": 10, "disagree": 0}, "mean_difference": -0.334, "mean_absolute_difference_as_percent_of_the_mean_size": 5.8, "mean_absolute_difference_in_changes_between_members_as_percent_of_their_mean_size": 10.4}}}, {"quantity": "the (+1/0) level, in eV above the middle of each method's own gap", "methods_and_checks": ["Plane-wave DFT, of single defects or pairs in free-standing monolayers, in cells of 72 to 252 sites at Γ, with no spin–orbit coupling. Each charge's lowest shape and spin was searched for, and charged cells are corrected to a lone defect. HSE06, r²SCAN+rVV10 and rev-vdW-DF2 are relaxed on their own lattices. The screened hybrid, whose exact exchange follows the sheet's screening, is a single point on HSE06's structure. X_Y is X on a site of Y, v a vacancy, ad an adatom and i an interstitial. The levels missed their lab check, by about 15% of the gap against 12 that were measured on substrates, and ordered those no better than chance. HSE06's type of doping was right in 24 of 26 cases. No formation energy was checked against a measurement."], "members": [{"member": "Si_S–v_S(across) in MoS₂", "note": "HSE06's gap is 2.22 eV.", "HSE06": -1.23, "screened hybrid": -1.22, "r²SCAN+rVV10": -1.12, "rev-vdW-DF2": -1.17}, {"member": "Si_S–v_S(across) in WS₂", "note": "HSE06's gap is 2.36 eV. At the charge +1 the carrier is lower when spread over the cell in HSE06 and r²SCAN+rVV10, where a higher state that holds it is counted.", "HSE06": -1.63, "screened hybrid": -1.56, "r²SCAN+rVV10": -1.56, "rev-vdW-DF2": -1.34}, {"member": "Si_Se–v_Se(across) in WSe₂", "note": "No such level was found in or near the gap."}, {"member": "Si_Se–v_Se(across) in MoSe₂", "note": "No such level was found in or near the gap."}, {"member": "Si_Te–v_Te(across) in MoTe₂", "note": "No such level was found in or near the gap."}], "agreement": {"margin": 0.1, "all methods": {"on_each_member's_sign": {"agree": 2, "disagree": 0}, "on_each_pair's_order": {"agree": 1, "disagree": 0}}, "screened hybrid against HSE06": {"on_each_member's_sign": {"agree": 2, "disagree": 0}, "on_each_pair's_order": {"agree": 1, "disagree": 0}, "mean_difference": 0.04, "mean_absolute_difference_as_percent_of_the_mean_size": 2.8, "mean_absolute_difference_in_changes_between_members_as_percent_of_their_mean_size": 15.0}, "r²SCAN+rVV10 against HSE06": {"on_each_member's_sign": {"agree": 2, "disagree": 0}, "on_each_pair's_order": {"agree": 1, "disagree": 0}, "mean_difference": 0.09, "mean_absolute_difference_as_percent_of_the_mean_size": 6.3, "mean_absolute_difference_in_changes_between_members_as_percent_of_their_mean_size": 10.0}, "rev-vdW-DF2 against HSE06": {"on_each_member's_sign": {"agree": 2, "disagree": 0}, "on_each_pair's_order": {"agree": 1, "disagree": 0}, "mean_difference": 0.175, "mean_absolute_difference_as_percent_of_the_mean_size": 12.2, "mean_absolute_difference_in_changes_between_members_as_percent_of_their_mean_size": 57.5}}}, {"quantity": "the (0/-1) level, in eV above the middle of each method's own gap", "methods_and_checks": ["Plane-wave DFT, of single defects or pairs in free-standing monolayers, in cells of 72 to 252 sites at Γ, with no spin–orbit coupling. Each charge's lowest shape and spin was searched for, and charged cells are corrected to a lone defect. HSE06, r²SCAN+rVV10 and rev-vdW-DF2 are relaxed on their own lattices. The screened hybrid, whose exact exchange follows the sheet's screening, is a single point on HSE06's structure. X_Y is X on a site of Y, v a vacancy, ad an adatom and i an interstitial. The levels missed their lab check, by about 15% of the gap against 12 that were measured on substrates, and ordered those no better than chance. HSE06's type of doping was right in 24 of 26 cases. No formation energy was checked against a measurement."], "members": [{"member": "Si_S–v_S(across) in MoS₂", "note": "HSE06's gap is 2.22 eV.", "HSE06": 0.37, "screened hybrid": 0.32, "r²SCAN+rVV10": 0.38, "rev-vdW-DF2": 0.4}, {"member": "Si_S–v_S(across) in WS₂", "note": "HSE06's gap is 2.36 eV.", "HSE06": 0.18, "screened hybrid": 0.14, "r²SCAN+rVV10": 0.18, "rev-vdW-DF2": 0.21}, {"member": "Si_Se–v_Se(across) in WSe₂", "note": "HSE06's gap is 2.08 eV.", "HSE06": 0.27, "screened hybrid": 0.25, "r²SCAN+rVV10": 0.3, "rev-vdW-DF2": 0.32}, {"member": "Si_Se–v_Se(across) in MoSe₂", "note": "HSE06's gap is 1.98 eV.", "HSE06": 0.38, "screened hybrid": 0.44, "r²SCAN+rVV10": 0.46, "rev-vdW-DF2": 0.54}, {"member": "Si_Te–v_Te(across) in MoTe₂", "note": "HSE06's gap is 1.57 eV.", "HSE06": 0.18, "screened hybrid": 0.27, "r²SCAN+rVV10": 0.28, "rev-vdW-DF2": 0.41}], "agreement": {"margin": 0.1, "all methods": {"on_each_member's_sign": {"agree": 5, "disagree": 0}, "on_each_pair's_order": {"agree": 4, "disagree": 0, "too_close_to_tell": 6}}, "screened hybrid against HSE06": {"on_each_member's_sign": {"agree": 5, "disagree": 0}, "on_each_pair's_order": {"agree": 4, "disagree": 0, "too_close_to_tell": 6}, "mean_difference": 0.008, "mean_absolute_difference_as_percent_of_the_mean_size": 18.8, "mean_absolute_difference_in_changes_between_members_as_percent_of_their_mean_size": 64.4}, "r²SCAN+rVV10 against HSE06": {"on_each_member's_sign": {"agree": 5, "disagree": 0}, "on_each_pair's_order": {"agree": 4, "disagree": 0, "too_close_to_tell": 6}, "mean_difference": 0.044, "mean_absolute_difference_as_percent_of_the_mean_size": 15.9, "mean_absolute_difference_in_changes_between_members_as_percent_of_their_mean_size": 45.8}, "rev-vdW-DF2 against HSE06": {"on_each_member's_sign": {"agree": 5, "disagree": 0}, "on_each_pair's_order": {"agree": 4, "disagree": 0, "too_close_to_tell": 6}, "mean_difference": 0.1, "mean_absolute_difference_as_percent_of_the_mean_size": 36.2, "mean_absolute_difference_in_changes_between_members_as_percent_of_their_mean_size": 89.8}}}]}